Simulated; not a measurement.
{"formula": "InPSe2S2", "space_group": "C2", "property": "surface energy and band edges", "of": {"face": "(1 1 0)", "terminations": ["Se, with S at 1.05 Å beneath it as cut", "S, with In at 0.49 Å beneath it as cut"]}, "method": {"name": "r²SCAN+rVV10 on a slab", "program": "dft"}, "notes": ["The cut breaks 3.2 In–Se (2.59 Å) bonds per nm², for the two new faces together.", "The slab's two sides differ, so its energy and stress are their means, and any pair of numbers is in the order of the terminations.", "The slab is bare and stoichiometric. A learned potential (PET-OMat) chose its cut.", "The remaining notes are on the crystal's structure and ground state.", "The gap in r²SCAN+rVV10 is typically 20 to 30% too narrow, by our tests."], "caution": "Some of these results are doubtful; see the notes after them.", "structure": {"cell": {"a": 8.134, "b": 9.265, "c": 5.73, "beta": 133.88}, "sites": [["In", "2a", 0, 0, 0], ["P", "2b", 0, 0.2454, 0.5], ["Se", "4c", 0.1996, 0.3735, 0.4427], ["S", "4c", 0.2303, 0.1308, 0.9217]], "relaxed_in": "r²SCAN+rVV10", "starting_structure": "a calculated one from the Open Quantum Materials Database", "slab": {"atoms": 60, "thickness_A": 24.8, "surface_cell": {"a": 6.16, "b": 10.23, "gamma": 84.8}}}, "values": {"mean_surface_energy_J_per_m2": null, "ionisation_energy_eV": null, "electron_affinity_eV": null}, "ground_state": {"method": "r²SCAN+rVV10", "program": "dft", "energy_above_hull_meV_per_atom": 26, "magnetic_order": "none"}, "notes_on_the_results": {"notes": ["As cut, the slab has an electric field inside, from a polar cut or from charge that passes between its sides, and it wasn't relaxed. Another termination of this face needn't have one. Such a field tilts a slab's levels, and makes its energy depend on its thickness. So its figures are unreliable, and none is given as a value."], "on_the_method": {"known_error": "None applies, since it gives no value."}}, "run_times": {"this_property": ["The learned potential PET-OMat, first guess at the structure, which DFT may not use (6 atoms): 18 s on 4 vCPUs (Intel Xeon).", "The learned potential PET-OMat, screening and relaxations of candidate slabs, 4 runs (at most 128 atoms): from 38 s (1 face) to 4.3 min (12 faces) on 16 vCPUs, summing to 6.6 min.", "r²SCAN+rVV10 relaxation in a fixed cell, 4 runs (6 k-points, cell with vacuum): from 28 s (42 atoms, 7 steps) to 32 s (30 atoms, 8 steps) on 16 vCPUs (AMD EPYC), summing to 2.0 min.", "r²SCAN+rVV10 single point, 13 runs: from 16 s (30 atoms, 12 k-points, cell with vacuum) to 3.5 min (60 atoms, 54 k-points, cell with vacuum) on 16 vCPUs (AMD EPYC), summing to 13 min.", "r²SCAN+rVV10 single point, 7 runs: from 10 s (6 atoms, 108 k-points) to 37 s (30 atoms, 6 k-points, cell with vacuum) on 4 vCPUs (AMD EPYC), summing to 2.1 min.", "r²SCAN+rVV10 single point with band energies, 2 runs (42 atoms, 12 k-points, bands at 18 k-points, cell with vacuum): 47 s each on 16 vCPUs (AMD EPYC).", "r²SCAN+rVV10 single point with band energies, 2 runs (6 atoms, bands at 1 k-point): 8 s (60 k-points) and 9 s (48 k-points) on 4 vCPUs (AMD EPYC).", "HSE06 single point with band energies (6 atoms, 60 k-points, bands at 4 k-points): 11 s on 16 vCPUs (AMD EPYC).", "HSE06 single point, 2 runs (30 atoms, 6 k-points, cell with vacuum): 61 to 79 s each on 16 vCPUs (AMD EPYC).", "Together these used 7.0 vCPU-hours.", "These runs were for 5 cuts of its faces together."]}}